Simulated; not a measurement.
{"formula": "YPt3", "space_group": "Pm-3m", "property": "relaxed structure and ground state", "method": {"name": "r²SCAN", "program": "VASP 6.6.1", "in_general": "The crystal is relaxed with density functional theory in VASP, a plane-wave PAW code, using r²SCAN, a meta-GGA functional, with spin. DFT starts from a learned potential's guess (PET-MAD or PET-OMat) where that lies near the starting structure, and from the starting structure too where the guess goes far. A few collinear magnetic orders are tried wherever a moment survives, and the relaxation keeps the starting symmetry unless such an order lowers it. All this is at 0 K, for perfectly ordered crystals, without zero-point energy, spin–orbit coupling, a Hubbard U or long-range dispersion forces. VASP gives the energies, forces and stresses, and our own optimiser moves the atoms and the cell, with the stress corrected for the finite cutoff."}, "values": {"volume_Å3_per_atom": 17.19, "density_g_per_cm3": 16.28, "formation_energy_eV_per_atom": -1.058, "cohesive_energy_eV_per_atom": 6.33, "band_gap_eV": 0.0, "magnetic_order": "none"}, "structure": {"cell": {"a": 4.097}, "sites": [["Y", "1a", 0, 0, 0], ["Pt", "3c", 0, 0.5, 0.5]], "relaxed_in": "r²SCAN", "starting_structure": "a measured one from the Crystallography Open Database", "before_relaxation": {"space_group": "Pm-3m", "cell": {"a": 4.069}, "sites": [["Y", "1a", 0, 0, 0], ["Pt", "3c", 0, 0.5, 0.5]]}}, "measured": ["Measured at an unlisted temperature: a = 4.069 Å (Erdmann and Keller, Journal of Solid State Chemistry 7, 40, 1973; COD 1537937). The relaxed volume is 2.1% larger."], "notes_on_the_results": {"notes": ["Relaxed YPt₃: space group Pm-3m, 4 atoms in the primitive cell, 17.19 Å³ per atom, 16.28 g/cm³", "Neighbours: Y has 12 Pt at 2.90 Å [cuboctahedron]. Pt has 4 Y at 2.90 Å and 8 Pt at 2.90 Å [cuboctahedron].", "Formation energy: −1.058 eV per atom, from hcp Y (space group P6_3/mmc, ferromagnetic in r²SCAN, unlike the real metal; the moments lower it by about 40 meV per atom) and fcc Pt (space group Fm-3m).", "Cohesive energy: 6.33 eV per atom, from free atoms. The elements' own are Y 4.13, Pt 5.65. These all leave out spin–orbit coupling, which usually lowers a free atom's energy more than a bound one's, and so would probably lower the crystal's cohesive energy by up to about 0.41 eV per atom.", "Magnetism: no moments. No lower state came from starting with parallel spins.", "Band gap (r²SCAN): none, so it is a metal. The density of states at the Fermi level, averaged over about 0.1 eV, is 0.72 per eV per atom."]}, "run_times": {"this_calculation": ["VASP, r²SCAN single point, 3 runs (4 atoms, light settings): from 61 s (500 k-points) to 1.8 min (500 k-points, spin-polarised) on 4 vCPUs (AMD EPYC), summing to 4.0 min.", "The learned potential PET-OMat, finite-difference Hessian to precondition DFT's relaxation, 2 runs (4 atoms): 9 s each on 4 vCPUs (AMD EPYC).", "VASP, r²SCAN relaxation (4 atoms, 250 k-points, 2 steps): 2.0 min on 4 vCPUs (AMD EPYC).", "VASP, r²SCAN relaxation (4 atoms, 1,458 k-points, 2 steps): 90 s on 16 vCPUs (AMD EPYC).", "VASP, r²SCAN single point with band energies (4 atoms, 686 k-points, bands at 78 k-points): 2.9 min on 4 vCPUs (AMD EPYC).", "Together these used 60 vCPU-minutes."]}}